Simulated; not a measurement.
{"formula": "Sc3SiSe2", "space_group": "C2/c", "property": "band gap", "method": {"name": "HSE06, without phonons or spin–orbit coupling", "program": "dft", "known_error": "In our tests HSE06 closed several narrow gaps, of up to 0.3 eV, and an optical one of 0.75 eV. A zero can also be false where the real crystal has a lower symmetry."}, "notes": ["The calculation keeps the crystal's symmetry, so it could miss a gap that needs orbitals or charges to order, or atoms to pair."], "values": {"band_gap_eV": 0.0}, "structure": {"cell": {"a": 6.743, "b": 11.587, "c": 6.688, "beta": 109.72}, "sites": [["Sc", "4c", 0.25, 0.25, 0], ["Sc", "8f", 0.2329, 0.0778, 0.4995], ["Si", "4e", 0, 0.9133, 0.25], ["Se", "4e", 0, 0.2538, 0.25], ["Se", "4e", 0, 0.5826, 0.25]], "relaxed_in": "r²SCAN", "starting_structure": "a calculated one from the Alexandria database"}, "ground_state": {"method": "r²SCAN", "program": "dft", "energy_above_hull_meV_per_atom": 0, "band_gap_eV": 0.0, "magnetic_order": "none"}, "run_times": {"this_property": ["HSE06 single point with band energies (12 atoms, 4×4×4 k-mesh, bands at 4 k-points): 2.3 min on 16 vCPUs (AMD EPYC)."]}}